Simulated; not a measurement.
{"formula": "AgBiOS", "space_group": "P4/nmm", "property": "elastic stiffness", "method": {"name": "r²SCAN, from the stresses under strains of about 1% with the atoms relaxed, at 0 K", "program": "dft", "known_error": "In our tests of r²SCAN on semiconductors and insulators without moments, the bulk modulus was typically 6% from the measured one (167 crystals), and the shear modulus 4%, mostly too high (57)."}, "notes": ["The constants are the independent ones, in Voigt's notation, with x along a and y in the plane of a and b.", "The first three moduli are a polycrystal's, as Hill's means of Reuss's and Voigt's bounds, and they give the sound speeds and the Debye temperature. The hydrostatic bulk modulus is a single crystal's, in the limit of zero pressure. The minimum conductivity is Cahill's estimate of what vibrations alone would carry in the same solid fully disordered, at high temperature, and isn't the crystal's.", "An elastically stable crystal can still have unstable vibrations.", "The values leave out spin–orbit coupling.", "The remaining notes are on the crystal's structure and ground state.", "r²SCAN puts Cu's and Ag's filled d levels too high, so such a compound's gap is typically 0.6 to 1.1 eV too narrow, and can close.", "With spin–orbit coupling a gap in r²SCAN is usually too narrow, so it needn't be nearer the real one than the gap without."], "structure": {"origin_choice": 2, "cell": {"a": 3.941, "c": 9.201}, "sites": [["Ag", "2a", 0.75, 0.25, 0], ["Bi", "2c", 0.25, 0.25, 0.3648], ["O", "2b", 0.75, 0.25, 0.5], ["S", "2c", 0.25, 0.25, 0.8015]], "relaxed_in": "r²SCAN", "starting_structure": "a calculated one, made by putting other elements into a structure from the Materials Project or the Crystallography Open Database and relaxing it with the learned potential PET-OMat"}, "values": {"bulk_modulus_GPa": 86.4, "shear_modulus_GPa": 32.9, "young_modulus_GPa": 87.7, "poisson_ratio": 0.33, "elastically_stable": true, "elastic_constants_GPa": {"C11": 151, "C12": 79.2, "C13": 56.8, "C33": 109, "C44": 22.5, "C66": 58.0}, "density_g_per_cm3": 8.48, "hydrostatic_bulk_modulus_GPa": 84.4, "bulk_modulus_bounds_GPa": [84.4, 88.5], "shear_modulus_bounds_GPa": [30.7, 35.1], "universal_anisotropy_index": 0.76, "bulk_over_shear_modulus": 2.62, "young_moduli_along_x_y_z_GPa": [101, 101, 81.2], "linear_compressibilities_along_x_y_z_per_TPa": [2.81, 2.81, 6.23], "longitudinal_sound_speed_km_per_s": 3.92, "transverse_sound_speed_km_per_s": 1.97, "mean_sound_speed_km_per_s": 2.21, "debye_temperature_K": 252, "minimum_lattice_thermal_conductivity_W_per_m_K": 0.64}, "ground_state": {"method": "r²SCAN", "program": "dft", "energy_above_hull_meV_per_atom": 11, "magnetic_order": "none"}, "notes_on_the_results": {"notes": ["The remaining notes are on the crystal's structure and ground state.", "The crystal lies 11 meV per atom above another structure of this formula, one from our own calculations in space group Pcca."]}, "run_times": {"this_property": ["r²SCAN relaxation in a fixed cell for the elastic constants, 5 runs (8 atoms, 384 k-points): from 6 s (1 step) to 20 s (5 steps) on 16 vCPUs (AMD EPYC), summing to 76 s.", "r²SCAN single point for the elastic constants (8 atoms, 384 k-points): 16 s on 4 vCPUs (AMD EPYC).", "Together these used 21 vCPU-minutes."]}}